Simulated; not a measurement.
{"series": "Core levels after adsorption of SiH4 on the bare (100) faces of cubic nitrides and carbides", "what_changes": "the compound", "about": "These values are gathered from the members' own records, and the series may have further members that aren't given here. A pair of members is compared in the methods that have both. The methods disagree on it if two put it in opposite orders, each by more than any stated margin, and it's otherwise too close to tell if one is within that margin. Signs are counted likewise. A percentage is null where the mean size is within the margin. Agreement between methods doesn't show that they're right.", "quantities": [{"quantity": "Si 2p3/2 binding energy from the Fermi level, in eV", "methods_and_checks": ["Plane-wave PAW DFT in VASP 6.6.1, as the difference of total energies with and without a core hole, corrected on a surface for the hole's periodic images. Each functional takes the same structure, which r²SCAN+rVV10 in our DFT code relaxed, mostly from a learned potential's proposal. Each element's binding energies are tied to one measured line, so the functionals' agreement on their size shows little, and it's their changes between members that test them. The runs have a frozen core, and on our test molecules r²SCAN's 2p shifts of Al, Si, P and S were on average 6 to 7% larger than all-electron PySCF's, by up to 0.6 eV, and some metals' were off by as large a share or more. A small shift whose initial- and final-state parts nearly cancel can be off by a larger one. A member with unlike atoms of an element gives the sort that its note names. Unless the quantity names an element, that atom can be of another element from one member to the next, as the one that binds comes first. Outside metals each face has its own zero, its vacuum level, so a change of binding energy between faces includes that of their potentials, and spectra wouldn't show it as it stands. Members can differ in their site and coverage, and their own records have the known errors."], "members": [{"member": "bare TiN(100)", "note": "2p3/2 of Si in SiH4, bonded to 4 H, and to N of the surface; its sort is unchecked against measurements", "r²SCAN": 101.47, "RPBE": 101.36, "PBEsol": 101.28}, {"member": "bare cubic TaN(100), distorted", "note": "2p3/2 of Si in SiH4, bonded to 4 H, and to N of the surface; its own record has a doubt; its sort is unchecked against measurements. Here the slab is probably too thin or too distorted, so Ta's lines may be off by 0.8 eV, which can be most of a shift, and others are less sure.", "r²SCAN": 101.56, "RPBE": 101.45, "PBEsol": 101.38}], "agreement": {"margin": 0.1, "all methods": {"on_each_member's_sign": {"agree": 2, "disagree": 0}, "on_each_pair's_order": {"agree": 0, "disagree": 0, "too_close_to_tell": 1}}, "RPBE against r²SCAN": {"on_each_member's_sign": {"agree": 2, "disagree": 0}, "on_each_pair's_order": {"agree": 0, "disagree": 0, "too_close_to_tell": 1}, "mean_difference": -0.11, "mean_absolute_difference_as_percent_of_the_mean_size": 0.1, "mean_absolute_difference_in_changes_between_members_as_percent_of_their_mean_size": null}, "PBEsol against r²SCAN": {"on_each_member's_sign": {"agree": 2, "disagree": 0}, "on_each_pair's_order": {"agree": 0, "disagree": 0, "too_close_to_tell": 1}, "mean_difference": -0.185, "mean_absolute_difference_as_percent_of_the_mean_size": 0.2, "mean_absolute_difference_in_changes_between_members_as_percent_of_their_mean_size": null}}}, {"quantity": "shift from free SiH4's Si bonded to 4 H, in eV", "methods_and_checks": ["Plane-wave PAW DFT in VASP 6.6.1, as the difference of total energies with and without a core hole, corrected on a surface for the hole's periodic images. Each functional takes the same structure, which r²SCAN+rVV10 in our DFT code relaxed, mostly from a learned potential's proposal. Each element's binding energies are tied to one measured line, so the functionals' agreement on their size shows little, and it's their changes between members that test them. The runs have a frozen core, and on our test molecules r²SCAN's 2p shifts of Al, Si, P and S were on average 6 to 7% larger than all-electron PySCF's, by up to 0.6 eV, and some metals' were off by as large a share or more. A small shift whose initial- and final-state parts nearly cancel can be off by a larger one. A member with unlike atoms of an element gives the sort that its note names. Unless the quantity names an element, that atom can be of another element from one member to the next, as the one that binds comes first. Outside metals each face has its own zero, its vacuum level, so a change of binding energy between faces includes that of their potentials, and spectra wouldn't show it as it stands. Members can differ in their site and coverage, and their own records have the known errors."], "members": [{"member": "bare TiN(100)", "note": "2p3/2 of Si in SiH4, bonded to 4 H, and to N of the surface; counted from free SiH4's Si bonded to 4 H; its sort is unchecked against measurements", "r²SCAN": -2.92, "RPBE": -3.12, "PBEsol": -2.91}, {"member": "bare cubic TaN(100), distorted", "note": "2p3/2 of Si in SiH4, bonded to 4 H, and to N of the surface; counted from free SiH4's Si bonded to 4 H; its own record has a doubt; its sort is unchecked against measurements. Here the slab is probably too thin or too distorted, so Ta's lines may be off by 0.8 eV, which can be most of a shift, and others are less sure.", "r²SCAN": -2.26, "RPBE": -2.47, "PBEsol": -2.23}], "agreement": {"margin": 0.1, "all methods": {"on_each_member's_sign": {"agree": 2, "disagree": 0}, "on_each_pair's_order": {"agree": 1, "disagree": 0}}, "RPBE against r²SCAN": {"on_each_member's_sign": {"agree": 2, "disagree": 0}, "on_each_pair's_order": {"agree": 1, "disagree": 0}, "mean_difference": -0.205, "mean_absolute_difference_as_percent_of_the_mean_size": 7.9, "mean_absolute_difference_in_changes_between_members_as_percent_of_their_mean_size": 1.5}, "PBEsol against r²SCAN": {"on_each_member's_sign": {"agree": 2, "disagree": 0}, "on_each_pair's_order": {"agree": 1, "disagree": 0}, "mean_difference": 0.02, "mean_absolute_difference_as_percent_of_the_mean_size": 0.8, "mean_absolute_difference_in_changes_between_members_as_percent_of_their_mean_size": 3.0}}}, {"quantity": "shift from the substrate's own line, of a surface atom that the species has changed, in eV", "methods_and_checks": ["Plane-wave PAW DFT in VASP 6.6.1, as the difference of total energies with and without a core hole, corrected on a surface for the hole's periodic images. Each functional takes the same structure, which r²SCAN+rVV10 in our DFT code relaxed, mostly from a learned potential's proposal. Each element's binding energies are tied to one measured line, so the functionals' agreement on their size shows little, and it's their changes between members that test them. The runs have a frozen core, and on our test molecules r²SCAN's 2p shifts of Al, Si, P and S were on average 6 to 7% larger than all-electron PySCF's, by up to 0.6 eV, and some metals' were off by as large a share or more. A small shift whose initial- and final-state parts nearly cancel can be off by a larger one. A member with unlike atoms of an element gives the sort that its note names. Unless the quantity names an element, that atom can be of another element from one member to the next, as the one that binds comes first. Outside metals each face has its own zero, its vacuum level, so a change of binding energy between faces includes that of their potentials, and spectra wouldn't show it as it stands. Members can differ in their site and coverage, and their own records have the known errors."], "members": [{"member": "bare TiN(100)", "note": "1s of surface N bonded to 5 Ti, and to Si of the species; its sort is unchecked against measurements", "r²SCAN": 0.3, "RPBE": 0.26, "PBEsol": 0.24}, {"member": "bare cubic TaN(100), distorted", "note": "1s of surface N bonded to 5 Ta, and to Si of the species; its own record has a doubt; its sort is unchecked against measurements. Here the slab is probably too thin or too distorted, so Ta's lines may be off by 0.8 eV, which can be most of a shift, and others are less sure.", "r²SCAN": -0.48, "RPBE": -0.49, "PBEsol": -0.49}], "agreement": {"margin": 0.1, "all methods": {"on_each_member's_sign": {"agree": 2, "disagree": 0}, "on_each_pair's_order": {"agree": 1, "disagree": 0}}, "RPBE against r²SCAN": {"on_each_member's_sign": {"agree": 2, "disagree": 0}, "on_each_pair's_order": {"agree": 1, "disagree": 0}, "mean_difference": -0.025, "mean_absolute_difference_as_percent_of_the_mean_size": 6.4, "mean_absolute_difference_in_changes_between_members_as_percent_of_their_mean_size": 3.8}, "PBEsol against r²SCAN": {"on_each_member's_sign": {"agree": 2, "disagree": 0}, "on_each_pair's_order": {"agree": 1, "disagree": 0}, "mean_difference": -0.035, "mean_absolute_difference_as_percent_of_the_mean_size": 9.0, "mean_absolute_difference_in_changes_between_members_as_percent_of_their_mean_size": 6.4}}}]}